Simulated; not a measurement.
{"formula": "C12H13F3N2O5", "space_group": "P1", "property": "electric field gradients and quadrupole couplings", "method": {"name": "r²SCAN+rVV10", "program": "dft", "known_error": "In our tests on 74 crystals, 83 quadrupole couplings of various elements lay typically 10% from the measured ones, and within 25% four times in five, though small ones can be far off."}, "notes": ["The gradients are for atoms at rest. Vzz is the tensor's principal value of largest size. A coupling is the size of eQVzz/h, for the isotope's tabulated quadrupole moment Q (Stone, IAEA, INDC(NDS)-0833, 2021). A site's number counts its element's sites in the structure's order.", "Our tests had no ²H, and no ¹⁴N in a molecule. Where water or a CH₃, NH₃ or NH₄ group turns, a measured coupling is an average, and can be far smaller.", "The remaining notes are on the crystal's structure and ground state.", "In a crystal of molecules, the gap in r²SCAN+rVV10 was typically 35 to 45% narrower than by G₀W₀ in our tests."], "caution": "Some of these results are doubtful; see the notes after them.", "values": {"sites": {"C1": {"Vzz_1e21_V_per_m2": 3.7, "asymmetry": 0.1}, "C2": {"Vzz_1e21_V_per_m2": 2.42, "asymmetry": 0.37}, "C3": {"Vzz_1e21_V_per_m2": 3.2, "asymmetry": 0.39}, "C4": {"Vzz_1e21_V_per_m2": 2.62, "asymmetry": 0.05}, "C5": {"Vzz_1e21_V_per_m2": 2.82, "asymmetry": 0.88}, "C6": {"Vzz_1e21_V_per_m2": 3.86, "asymmetry": 0.05}, "C7": {"Vzz_1e21_V_per_m2": 3.21, "asymmetry": 0.65}, "C8": {"Vzz_1e21_V_per_m2": 2.34, "asymmetry": 0.31}, "C9": {"Vzz_1e21_V_per_m2": 3.14, "asymmetry": 0.17}, "C10": {"Vzz_1e21_V_per_m2": -4.54, "asymmetry": 0.02}, "C11": {"Vzz_1e21_V_per_m2": 3.57, "asymmetry": 0.73}, "C12": {"Vzz_1e21_V_per_m2": 2.77, "asymmetry": 0.83}, "H1": {"Vzz_1e21_V_per_m2": 2.78, "asymmetry": 0.05, "isotope": "2H", "quadrupole_coupling_size_MHz": 0.192, "highest_NQR_line_MHz": 0.147}, "H2": {"Vzz_1e21_V_per_m2": 2.89, "asymmetry": 0.09, "isotope": "2H", "quadrupole_coupling_size_MHz": 0.2, "highest_NQR_line_MHz": 0.154}, "H3": {"Vzz_1e21_V_per_m2": 2.64, "asymmetry": 0.06, "isotope": "2H", "quadrupole_coupling_size_MHz": 0.182, "highest_NQR_line_MHz": 0.139}, "H4": {"Vzz_1e21_V_per_m2": 2.24, "asymmetry": 0.07, "isotope": "2H", "quadrupole_coupling_size_MHz": 0.155, "highest_NQR_line_MHz": 0.119}, "H5": {"Vzz_1e21_V_per_m2": 3.26, "asymmetry": 0.14, "isotope": "2H", "quadrupole_coupling_size_MHz": 0.225, "highest_NQR_line_MHz": 0.177}, "H6": {"Vzz_1e21_V_per_m2": 2.35, "asymmetry": 0.05, "isotope": "2H", "quadrupole_coupling_size_MHz": 0.162, "highest_NQR_line_MHz": 0.124}, "H7": {"Vzz_1e21_V_per_m2": 2.8, "asymmetry": 0.06, "isotope": "2H", "quadrupole_coupling_size_MHz": 0.193, "highest_NQR_line_MHz": 0.148}, "H8": {"Vzz_1e21_V_per_m2": 2.82, "asymmetry": 0.09, "isotope": "2H", "quadrupole_coupling_size_MHz": 0.195, "highest_NQR_line_MHz": 0.15}, "H9": {"Vzz_1e21_V_per_m2": 1.63, "asymmetry": 0.18, "isotope": "2H", "quadrupole_coupling_size_MHz": 0.112, "highest_NQR_line_MHz": 0.09}, "H10": {"Vzz_1e21_V_per_m2": 2.71, "asymmetry": 0.08, "isotope": "2H", "quadrupole_coupling_size_MHz": 0.187, "highest_NQR_line_MHz": 0.144}, "H11": {"Vzz_1e21_V_per_m2": 2.71, "asymmetry": 0.07, "isotope": "2H", "quadrupole_coupling_size_MHz": 0.187, "highest_NQR_line_MHz": 0.144}, "H12": {"Vzz_1e21_V_per_m2": 2.83, "asymmetry": 0.07, "isotope": "2H", "quadrupole_coupling_size_MHz": 0.195, "highest_NQR_line_MHz": 0.15}, "H13": {"Vzz_1e21_V_per_m2": 2.72, "asymmetry": 0.11, "isotope": "2H", "quadrupole_coupling_size_MHz": 0.188, "highest_NQR_line_MHz": 0.147}, "O1": {"Vzz_1e21_V_per_m2": -12.8, "asymmetry": 0.39, "isotope": "17O", "quadrupole_coupling_size_MHz": 7.92, "highest_NQR_line_MHz": 2.31}, "O2": {"Vzz_1e21_V_per_m2": -12.8, "asymmetry": 0.74, "isotope": "17O", "quadrupole_coupling_size_MHz": 7.92, "highest_NQR_line_MHz": 2.19}, "O3": {"Vzz_1e21_V_per_m2": -12.5, "asymmetry": 0.51, "isotope": "17O", "quadrupole_coupling_size_MHz": 7.73, "highest_NQR_line_MHz": 2.22}, "O4": {"Vzz_1e21_V_per_m2": 12.1, "asymmetry": 0.16, "isotope": "17O", "quadrupole_coupling_size_MHz": 7.48, "highest_NQR_line_MHz": 2.23}, "O5": {"Vzz_1e21_V_per_m2": -15.1, "asymmetry": 0.02, "isotope": "17O", "quadrupole_coupling_size_MHz": 9.33, "highest_NQR_line_MHz": 2.8}, "N1": {"Vzz_1e21_V_per_m2": -7.1, "asymmetry": 0.49, "Vzz_axis": "at 85° to the line to its nearest atom, an H", "isotope": "14N", "quadrupole_coupling_size_MHz": 3.51, "highest_NQR_line_MHz": 3.06}, "N2": {"Vzz_1e21_V_per_m2": 2.87, "asymmetry": 0.46, "Vzz_axis": "towards a neighbouring C", "isotope": "14N", "quadrupole_coupling_size_MHz": 1.42, "highest_NQR_line_MHz": 1.22}, "F1": {"Vzz_1e21_V_per_m2": 27.1, "asymmetry": 0.02}, "F2": {"Vzz_1e21_V_per_m2": 27.0, "asymmetry": 0.04}, "F3": {"Vzz_1e21_V_per_m2": 27.1, "asymmetry": 0.0}}}, "structure": {"cell": {"a": 4.838, "b": 6.191, "c": 11.239, "alpha": 76.39, "beta": 81.12, "gamma": 75.93}, "sites": [["C", "1a", 0, 0, 0], ["C", "1a", 0.0069, 0.0767, 0.8733], ["C", "1a", 0.0269, 0.9872, 0.581], ["C", "1a", 0.1116, 0.0725, 0.0862], ["C", "1a", 0.1254, 0.2503, 0.7955], ["C", "1a", 0.2642, 0.2442, 0.0632], ["C", "1a", 0.2846, 0.3955, 0.8313], ["C", "1a", 0.3361, 0.3842, 0.9531], ["C", "1a", 0.4973, 0.4603, 0.3674], ["C", "1a", 0.6567, 0.6075, 0.2604], ["C", "1a", 0.8017, 0.8436, 0.607], ["C", "1a", 0.9087, 0.221, 0.6162], ["H", "1a", -0.0316, 0.0925, 0.3974], ["H", "1a", 0.0782, -0.0154, 0.181], ["H", "1a", 0.2031, 0.8906, 0.6345], ["H", "1a", 0.2166, 0.8471, 0.4306], ["H", "1a", 0.2016, 0.4209, 0.6213], ["H", "1a", 0.302, 0.0989, 0.427], ["H", "1a", 0.3402, 0.2732, 0.1429], ["H", "1a", 0.4561, 0.5081, 0.9588], ["H", "1a", 0.572, 0.6877, 0.7399], ["H", "1a", 0.7103, 0.2165, 0.6765], ["H", "1a", 0.8555, 0.3506, 0.534], ["H", "1a", 0.89, 0.8612, 0.0356], ["H", "1a", 0.9037, 0.9852, 0.8284], ["O", "1a", 0.3063, 0.5608, 0.4344], ["O", "1a", 0.3776, 0.5379, 0.7424], ["O", "1a", 0.5797, 0.2506, 0.3717], ["O", "1a", 0.7113, 0.7978, 0.725], ["O", "1a", 0.72, 0.7806, 0.5267], ["N", "1a", 0.1017, 0.2987, 0.6739], ["N", "1a", 0.1369, 1.0101, 0.4491], ["F", "1a", 0.5847, 0.594, 0.1512], ["F", "1a", 0.5964, 0.8282, 0.2655], ["F", "1a", 0.9426, 0.5337, 0.2582]], "relaxed_in": "r²SCAN+rVV10", "starting_structure": "a measured one from the Crystallography Open Database"}, "ground_state": {"method": "r²SCAN+rVV10", "program": "dft", "energy_above_hull_meV_per_atom": 242, "magnetic_order": "none"}, "notes_on_the_results": {"notes": ["By Löwdin's projections, N1's p orbital along the axis of Vzz holds 1.59 electrons, and the two across it 1.23 each on average; N2's p orbital along the axis of Vzz holds 1.26 electrons, and the two across it 1.42 each on average. These counts move charge from anions to cations, so they compare only between sites with like neighbours, and to about 0.03 electron. In our tests such counts followed large changes of a gradient, but not always those of about 10%.", "Where the asymmetry is near 1, Vzz's sign and axis say little.", "The remaining notes are on the crystal's structure and ground state.", "Its volume ends 8% smaller than in the measured structure from which it began. The calculation leaves out thermal and zero-point expansion."]}, "run_times": {"this_property": ["r²SCAN+rVV10 single point with electric field gradients (35 atoms, 144 k-points): 23 s on 16 vCPUs (AMD EPYC).", "r²SCAN+rVV10 single point (35 atoms, 144 k-points): 31 s on 16 vCPUs (AMD EPYC).", "Together these used 14 vCPU-minutes."]}}